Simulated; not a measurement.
{"formula": "La2Pt2Ag3", "space_group": "C2/m", "property": "orbital make-up of the electronic states", "method": {"name": "r²SCAN, with Löwdin's projections of the states", "program": "our DFT code", "known_error": "In our tests on 61 crystals, our DFT code and VASP agreed within 0.05 eV on a centre and 1 point on a share nine times in ten, but another choice of orbitals often changes a share by 10 to 60% of itself, and typically moves a centre by 0.1 eV, or by 0.3 for an early metal's d and 0.7 for a metal's p."}, "notes": ["Our DFT code projects the states on free atoms' orbitals, made orthogonal by Löwdin's method, and our own script averages over energy, so counts and shares are approximate.", "A shell's centre is the mean energy of the middle 80% of its filled states, over all its element's atoms, and its marks are the means around their 10% and 90% points. Its count includes its share of the bonds, so a formally empty shell has one too.", "Energies are from the Fermi level, and states are counted down to −12 eV, or −17 for La 5d. A shell may have gaps between its marks, so its centre is a mean and needn't be a level. Weight in a distant band can pull a mark far out, and the centre too.", "Densities of states are of both spins, and are converged to about 5%, except beside narrow peaks and in dips. Those at the Fermi level are averaged over about 0.1 eV, so beside a steep edge they take in its tail.", "The rest of the states lies in shells that aren't named, such as most elements' outer s, or in no orbital, as between the atoms. Most metals' empty p shells aren't projected on, so their neighbours' counts and shares take in part of that weight.", "The d shell of La is wide enough to take in part of the neighbours' states, so its weight in the filled states and at the Fermi level can be too high.", "The f shell of La is empty in the free atom, so its count is mixed in from other states, and its weight in the filled states and at the Fermi level depends much on the projection.", "These states are calculated without spin–orbit coupling, which would split Pt 5d."], "structure": {"cell": {"a": 10.192, "b": 4.233, "c": 7.262, "beta": 97.54}, "sites": [["La", "4i", 0.3814, 0, 0.664], ["Pt", "4i", 0.0963, 0, 0.6521], ["Ag", "2a", 0, 0, 0], ["Ag", "4i", 0.309, 0, 0.1084]], "relaxed_in": "r²SCAN", "starting_structure": "a calculated one from the Alexandria database"}, "values": {"filled_shells": {"La 5d": {"electrons_per_atom": 2.2, "centre_eV": -2.81, "lower_mark_eV": -5.4, "upper_mark_eV": -0.4}, "La 4f": {"electrons_per_atom": 0.2, "centre_eV": -2.62, "lower_mark_eV": -4.9, "upper_mark_eV": -0.3}, "Pt 5d": {"electrons_per_atom": 9.0, "centre_eV": -3.33, "lower_mark_eV": -5.0, "upper_mark_eV": -2.1}, "Ag 4d": {"electrons_per_atom": 9.8, "centre_eV": -5.0, "lower_mark_eV": -5.9, "upper_mark_eV": -3.6}}, "states_at_the_fermi_level_per_eV_per_atom": 0.44, "mean_states_per_eV_per_atom_in_ranges_from_the_fermi_level": {"−1.5 to 0 eV": 0.38, "−0.3 to 0 eV": 0.4, "0 to 0.3 eV": 0.49, "0 to 1.5 eV": 0.62}, "shares_at_the_fermi_level_percent": {"La 5d": 42, "Pt 5d": 12, "La 4f": 5, "Ag 4d": 4, "the rest": 38}, "states_at_the_fermi_level_per_eV_per_atom_of_its_element": {"La 5d": 0.65, "La 4f": 0.071, "Pt 5d": 0.18, "Ag 4d": 0.04}}, "ground_state": {"method": "r²SCAN", "program": "our DFT code", "energy_above_hull_meV_per_atom": 58, "magnetic_order": "none"}, "notes_on_the_results": {"notes": ["Within 1.5 eV of the Fermi level the density of states, per eV and atom and averaged over about 0.1 eV, is highest (0.78) at +0.95 eV. Within 1.5 eV of the Fermi level it is lowest (0.32) at −1.10 eV."]}, "run_times": {"this_property": ["Our DFT code, r²SCAN single point with density of states (7 atoms, 405 k-points, 2,601-point k-mesh for the density of states): 39 s on 16 vCPUs (AMD EPYC)."]}}